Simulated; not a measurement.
{"material": "amorphous Co₆₂B₂₈Si₁₀", "nominal_atomic_percent": {"B": 28.0, "Co": 62.0, "Si": 10.0}, "how_its_cells_were_made": "The learned potential PET-OMat-S 1.0 cooled 4 melts of about 100 atoms (starting temperature 2500 to 2700 K) at 68 to 74 K/ps, with its pressure corrected to DFT's, to 45% of their starting temperature, and then to 300 K in a few ps. VASP, in r²SCAN at one k-point, with collinear spin from a ferromagnetic start, then relaxed each glass's atoms and volume at 0 K. So fast a quench leaves more disorder than a real glass has, and the composition may really crystallise or unmix.", "cell": "Number 1 of 4. One cell's values scatter about the glass's.", "atoms_in_the_cell": {"B": 28, "Co": 62, "Si": 10}, "structure": {"method": "A learned potential's quench, relaxed in r²SCAN by VASP.", "cubic_cell_side_angstrom": 9.727, "positions_angstrom": {"B": [[7.96, 5.59, 8.33], [1.44, 8.47, 4.51], [5.24, 6.33, 7.06], [1.34, 5.72, 6.67], [2.3, 8.63, 2.85], [0.07, 2.7, 7.64], [7.26, 1.09, 6.5], [6.98, 2.11, 3.49], [8.0, 4.09, 5.57], [3.83, 9.08, 5.74], [6.1, 3.26, 9.68], [4.63, 0.5, 2.19], [0.86, 6.74, 5.18], [8.44, 8.55, 8.11], [7.05, 8.72, 4.12], [4.22, 6.34, 5.61], [4.31, 4.06, 3.41], [6.48, 3.7, 6.63], [8.66, 3.42, 0.94], [7.6, 7.16, 5.25], [6.48, 5.11, 2.29], [8.28, 9.19, 2.7], [1.11, 1.4, 1.46], [6.3, 7.94, 7.18], [1.04, 1.13, 7.97], [1.21, 0.41, 9.69], [4.51, 0.61, 8.57], [2.73, 3.79, 6.13]], "Co": [[2.65, 3.1, 4.09], [8.89, 1.67, 2.11], [8.85, 5.69, 4.68], [0.06, 2.13, 9.56], [4.75, 5.95, 3.54], [7.89, 3.39, 8.38], [5.17, 0.07, 4.22], [6.57, 4.31, 4.1], [4.84, 4.25, 1.22], [1.64, 3.89, 7.89], [7.19, 5.01, 0.34], [0.98, 3.41, 1.65], [1.16, 8.19, 0.88], [7.68, 8.95, 6.25], [4.89, 1.71, 0.52], [1.25, 6.91, 3.22], [8.84, 9.49, 0.54], [6.66, 0.52, 2.14], [4.65, 4.21, 5.52], [2.73, 4.57, 0.09], [3.41, 7.81, 4.29], [9.25, 4.78, 7.08], [8.63, 0.83, 7.92], [9.31, 7.14, 6.79], [0.45, 9.63, 6.0], [5.53, 6.55, 1.29], [1.59, 6.49, 8.64], [3.21, 7.25, 1.61], [8.7, 3.27, 3.77], [6.93, 3.17, 1.87], [8.98, 7.45, 2.03], [8.66, 5.08, 2.2], [5.51, 4.5, 8.2], [6.26, 2.24, 5.37], [6.62, 9.34, 8.66], [2.56, 0.43, 4.3], [9.1, 8.13, 4.4], [0.56, 9.58, 2.83], [2.12, 7.74, 6.44], [2.92, 0.28, 7.33], [5.39, 0.21, 6.67], [4.35, 8.03, 7.67], [8.93, 7.06, 9.37], [0.73, 8.8, 8.26], [2.57, 5.55, 4.92], [6.4, 6.81, 8.72], [5.66, 7.67, 5.35], [7.03, 5.67, 6.49], [9.65, 4.64, 9.44], [7.07, 6.78, 3.31], [1.69, 2.0, 6.3], [6.07, 2.03, 8.0], [2.75, 0.26, 1.5], [0.79, 3.96, 5.49], [4.98, 2.25, 3.2], [8.77, 2.34, 6.04], [4.89, 8.93, 0.59], [3.39, 5.5, 7.27], [3.87, 2.75, 7.61], [2.81, 5.01, 2.44], [8.13, 0.73, 4.31], [2.51, 2.02, 9.36]], "Si": [[7.43, 1.57, 0.16], [7.07, 8.06, 0.9], [2.89, 8.67, 9.24], [3.14, 2.65, 1.81], [4.0, 1.76, 5.49], [0.87, 4.68, 3.47], [1.04, 5.92, 1.15], [5.18, 8.16, 2.77], [4.18, 6.33, 9.27], [0.61, 1.75, 4.25]]}}, "density": {"method": "The volume that VASP's r²SCAN gave after the learned potential's quench.", "known_error": "Against 31 measured amorphous metals it was 3% high on average, and its root-mean-square error in a change was 9%.", "g_per_cm3": 7.65}}